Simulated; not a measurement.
{"formula": "TiNbAl2", "space_group": "P4/mmm", "property": "orbital make-up of the electronic states", "method": {"name": "r²SCAN, with Löwdin's projections of the states", "program": "our DFT code", "known_error": "In our tests on 61 crystals, our DFT code and VASP agreed within 0.05 eV on a centre and 1 point on a share nine times in ten, but another choice of orbitals often changes a share by 10 to 60% of itself, and typically moves a centre by 0.1 eV, or by 0.3 for an early metal's d and 0.7 for a metal's p."}, "notes": ["Our DFT code projects the states on free atoms' orbitals, made orthogonal by Löwdin's method, and our own script averages over energy, so counts and shares are approximate.", "A shell's centre is the mean energy of the middle 80% of its filled states, over all its element's atoms, and its marks are the means around their 10% and 90% points. Its count includes its share of the bonds, so a formally empty shell has one too.", "Energies are from the Fermi level, and states are counted down to −17 eV. A shell may have gaps between its marks, so its centre is a mean and needn't be a level. Weight in a distant band can pull a mark far out, and the centre too.", "Densities of states are of both spins, and are converged to about 5%, except beside narrow peaks and in dips. Those at the Fermi level are averaged over about 0.1 eV, so beside a steep edge they take in its tail.", "The rest of the states lies in shells that aren't named, such as most elements' outer s, or in no orbital, as between the atoms. Most metals' empty p shells aren't projected on, so their neighbours' counts and shares take in part of that weight."], "structure": {"cell": {"a": 3.984, "c": 4.102}, "sites": [["Ti", "1a", 0, 0, 0], ["Nb", "1c", 0.5, 0.5, 0], ["Al", "2e", 0, 0.5, 0.5]], "relaxed_in": "r²SCAN", "starting_structure": "a calculated one from the Alexandria database"}, "values": {"filled_shells": {"Ti 3d": {"electrons_per_atom": 2.9, "centre_eV": -1.56, "lower_mark_eV": -4.1, "upper_mark_eV": -0.3}, "Nb 4d": {"electrons_per_atom": 4.5, "centre_eV": -2.08, "lower_mark_eV": -4.7, "upper_mark_eV": -0.5}, "Al 3p": {"electrons_per_atom": 2.3, "centre_eV": -3.19, "lower_mark_eV": -6.7, "upper_mark_eV": -0.9}}, "states_at_the_fermi_level_per_eV_per_atom": 0.52, "mean_states_per_eV_per_atom_in_ranges_from_the_fermi_level": {"−1.5 to 0 eV": 0.71, "−0.3 to 0 eV": 0.65, "0 to 0.3 eV": 0.51, "0 to 1.5 eV": 0.65}, "shares_at_the_fermi_level_percent": {"Ti 3d": 45, "Nb 4d": 31, "Al 3p": 16, "the rest": 8}, "states_at_the_fermi_level_per_eV_per_atom_of_its_element": {"Ti 3d": 0.94, "Nb 4d": 0.65, "Al 3p": 0.16}}, "ground_state": {"method": "r²SCAN", "program": "our DFT code", "energy_above_hull_meV_per_atom": 0, "magnetic_order": "none"}, "notes_on_the_results": {"notes": ["Within 1.5 eV of the Fermi level the density of states, per eV and atom and averaged over about 0.1 eV, is highest (0.92) at the upper end of that range. Within 1.5 eV of the Fermi level it is lowest (0.49) at +0.45 eV."]}, "run_times": {"this_property": ["Our DFT code, r²SCAN single point with density of states (4 atoms, 9×9×9 k-mesh, 4,624-point k-mesh for the density of states): 19 s on 4 vCPUs (AMD EPYC)."]}}